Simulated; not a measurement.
{"formula": "CsCoBr4", "space_group": "I4_122", "property": "magnetic ground state among collinear orders", "method": {"name": "r²SCAN+U+rVV10 (U = 2.3 eV on Co)", "program": "dft", "known_error": "On oxides and halides with a U in our tests, it told rightly whether a magnet has a net moment or is an antiferromagnet in 158 of 184, missed measured ordered moments by 0.3 μB on average, and gave an order to 10 of 11 that really have none. Its competing phases and elements may have used any of our builds. Put on one zero, their energies agreed within 0.13 meV per atom in nine of ten, but about one magnetic run in fifty ended in another state."}, "notes": ["The moments are spins alone, and a site's is that within a sphere whose radius is about 0.4 of its atom's shortest bond.", "In our tests on five chlorides and bromides, the gap in r²SCAN with a U was up to 1.5 eV too narrow.", "With a U, an order of the d orbitals can distort a crystal far more than it really does."], "caution": "Some of these results are doubtful; see the notes after them.", "structure": {"cell": {"a": 10.779, "c": 8.74}, "sites": [["Cs", "4a", 0, 0, 0], ["Co", "4b", 0, 0, 0.5], ["Br", "16g", 0.0046, 0.1787, 0.3519]], "relaxed_in": "r²SCAN+U+rVV10 (U = 2.3 eV on Co)", "starting_structure": "a calculated one from the Alexandria database"}, "values": {"magnetic_order": "antiferromagnetic", "kind_of_order_is_decided_in_this_method": true, "net_moment_μB_per_formula_unit": 0.0, "site_moments_μB": {"Co": [2.81, -2.81], "Br": [0.15, -0.15]}, "list_of_orders": [{"order": "the ground state's order (spins opposed in all of the Co–Co pairs at 5.81 Å)", "energy_meV_per_magnetic_atom": -7.6}, {"order": "spins opposed in 1/4 of the Co–Co pairs at 5.81 Å", "energy_meV_per_magnetic_atom": -5.7}, {"order": "spins opposed in half of the Co–Co pairs at 5.81 Å", "energy_meV_per_magnetic_atom": -3.9}, {"order": "spins opposed in 3/4 of the Co–Co pairs at 5.81 Å", "energy_meV_per_magnetic_atom": -2.7}, {"order": "parallel spins", "energy_meV_per_magnetic_atom": 0}]}, "ground_state": {"method": "r²SCAN+U+rVV10", "program": "dft", "energy_above_hull_meV_per_atom": 182}, "notes_on_the_results": {"notes": ["By their coarse meshes of k-points, the list's energies can be several meV off.", "The crystal's structure is within 0.1 Å of space group I4_1/amd.", "The crystal's relaxation began in space group I4_1/amd with 12 atoms in the primitive cell, and didn't keep that symmetry.", "Spins are opposed in all of the Co–Co pairs at 5.82 Å. The spins form alternating (110) layers, 3.8 Å apart.", "This is the lowest state found from six collinear starts. The list's distances and energies, per Co, are from rougher runs with fewer k-points, on the structure relaxed from parallel spins. With the two compared states relaxed and with the full k-points, this state lies 7.7 meV per Co below parallel spins. The list leaves out the state without moments, which lies at +2370.", "The electrons with a U may settle in several states, and this is the lowest that a search found in this cell. The orbitals with a U have less symmetry than the starting structure, and the atoms were free to follow."]}}